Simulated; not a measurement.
{"formula": "Na3TlF7", "space_group": "Cm", "property": "orbital make-up of the electronic states", "method": {"name": "r²SCAN, with Löwdin's projections of the states", "program": "our DFT code", "known_error": "In our tests on 61 crystals, our DFT code and VASP agreed within 0.05 eV on a centre and 1 point on a share nine times in ten, but another choice of orbitals often changes a share by 10 to 60% of itself, and typically moves a centre by 0.1 eV, or by 0.3 for an early metal's d and 0.7 for a metal's p."}, "notes": ["Our DFT code projects the states on free atoms' orbitals, made orthogonal by Löwdin's method, and our own script averages over energy, so counts and shares are approximate.", "A shell's centre is the mean energy of the middle 80% of its filled states, over all its element's atoms, and its marks are the means around their 10% and 90% points. Its count includes its share of the bonds, so a formally empty shell has one too.", "What a shell has below the lowest energy that is counted, as in the 2s bands of N, O and F, is left out, so its count can be short.", "Energies are from the Fermi level, and states are counted down to −12 eV, or −17 for Tl 6s. A shell may have gaps between its marks, so its centre is a mean and needn't be a level. Weight in a distant band can pull a mark far out, and the centre too.", "Densities of states are of both spins, and are converged to about 5%, except beside narrow peaks and in dips. Those at the Fermi level are averaged over about 0.1 eV, so beside a steep edge they take in its tail.", "The rest of the states lies in shells that aren't named, such as most elements' outer s, or in no orbital, as between the atoms. Most metals' empty p shells aren't projected on, so their neighbours' counts and shares take in part of that weight.", "These states are calculated without spin–orbit coupling, which would split Tl 6p.", "The remaining notes are on the crystal's structure and ground state.", "Without a U, r²SCAN can turn an insulating oxide or halide with moments into a metal.", "r²SCAN can give a metal moments that are too large, or that the real one lacks, and can choose the wrong order."], "caution": "The crystal's structure or ground state is in some doubt; see the notes after the results.", "structure": {"cell": {"a": 8.091, "b": 7.837, "c": 6.139, "beta": 130.03}, "sites": [["Na", "2a", 0, 0, 0], ["Na", "4b", 0.0016, 0.2756, 0.5658], ["Tl", "2a", 0.5658, 0, 0.1289], ["F", "2a", 0.3651, 0, 0.2427], ["F", "2a", 0.6785, 0, 0.8936], ["F", "2a", 0.8995, 0, 0.5309], ["F", "4b", 0.1205, 0.2303, 0.3047], ["F", "4b", 0.3625, 0.2076, 0.8075]], "relaxed_in": "r²SCAN", "starting_structure": "a calculated one from the Alexandria database"}, "values": {"filled_shells": {"Tl 6s": {"electrons_per_atom": 0.6, "centre_eV": -5.01, "lower_mark_eV": -5.2, "upper_mark_eV": -4.6}, "Tl 6p": {"electrons_per_atom": 0.5, "centre_eV": -2.85, "lower_mark_eV": -3.4, "upper_mark_eV": -2.0}, "F 2p": {"electrons_per_atom": 5.6, "centre_eV": -1.86, "lower_mark_eV": -3.4, "upper_mark_eV": -1.0}}, "states_at_the_fermi_level_per_eV_per_atom": 0.067, "mean_states_per_eV_per_atom_in_ranges_from_the_fermi_level": {"−1.5 to 0 eV": 0.97, "−0.3 to 0 eV": 0.09, "0 to 0.3 eV": 0.11, "0 to 1.5 eV": 0.061}, "shares_at_the_fermi_level_percent": {"F 2p": 98, "the rest": 2}, "states_at_the_fermi_level_per_eV_per_atom_of_its_element": {"Tl 6s": 0.001, "Tl 6p": 0.002, "F 2p": 0.1}}, "ground_state": {"method": "r²SCAN", "program": "our DFT code", "energy_above_hull_meV_per_atom": 47, "magnetic_order": "ferromagnetic", "kind_of_order_is_decided_in_this_method": false}, "notes_on_the_results": {"notes": ["Within 1.5 eV of the Fermi level the density of states, per eV and atom and averaged over about 0.1 eV, is highest (2.72) at −1.25 eV. It stays above half of that from −1.88 to −0.98 eV, which reaches beyond those 1.5 eV. Within 1.5 eV of the Fermi level it is lowest (0.000) at the upper end of that range.", "The remaining notes are on the crystal's structure and ground state.", "The magnetic order is undecided, since the lowest states are too close to rank with confidence."]}, "run_times": {"this_property": ["Our DFT code, r²SCAN single point with density of states (11 atoms, 8×8×8 k-mesh, 14×14×14 k-mesh for the density of states, spin-polarised): 84 s on 16 vCPUs (AMD EPYC)."]}}